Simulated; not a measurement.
{"formula": "Pb5Cu(SeO3)4Cl4", "space_group": "C2/c", "property": "magnetic ground state among collinear orders", "method": {"name": "r²SCAN", "program": "dft", "known_error": "On insulators without a U in our tests, it told rightly whether a magnet has a net moment or is an antiferromagnet in 124 of 135, missed measured ordered moments by 0.4 μB on average, and gave an order to 9 of 22 that really have none."}, "notes": ["The moments are spins alone, and a site's is that within a sphere whose radius is about 0.4 of its atom's shortest bond.", "A label such as O1 counts that element's sites, in the structure's order.", "The values with spin–orbit coupling rest on a further run, with no atom moved and the spins started along c. All the others leave it out."], "caution": "Some of these results are doubtful; see the notes after them.", "structure": {"cell": {"a": 24.939, "b": 5.447, "c": 14.182, "beta": 101.98}, "sites": [["Pb", "4e", 0, 0.0643, 0.25], ["Pb", "8f", 0.1086, 0.4331, 0.6772], ["Pb", "8f", 0.2309, 0.016, 0.1309], ["Cu", "4a", 0, 0, 0], ["Se", "8f", 0.0445, 0.4873, 0.9172], ["Se", "8f", 0.1653, 0.0093, 0.3254], ["Cl", "8f", 0.1103, 0.0205, 0.5392], ["Cl", "8f", 0.2067, 0.4975, 0.0392], ["O", "8f", -0.0001, 0.2392, 0.892], ["O", "8f", 0.0055, 0.2869, 0.0883], ["O", "8f", 0.0616, 0.4571, 0.3107], ["O", "8f", 0.1005, 0.0502, 0.765], ["O", "8f", 0.1855, 0.2527, 0.2654], ["O", "8f", 0.1957, 0.2236, 0.7709]], "relaxed_in": "r²SCAN", "starting_structure": "a measured one from the Crystallography Open Database"}, "values": {"magnetic_order": "antiferromagnetic", "kind_of_order_is_decided_in_this_method": true, "net_moment_μB_per_formula_unit": 0.0, "site_moments_μB": {"Cu": [0.68, -0.68], "O1": [0.06, -0.06], "O2": [0.06, -0.06]}, "with_spin_orbit": {"sizes_of_spin_moments_μB": {"Cu": 0.68}}, "without_it_on_the_same_k_points": {"sizes_of_spin_moments_μB": {"Cu": 0.68}}, "list_of_orders": [{"order": "the ground state's order (spins opposed in all of the Cu–Cu pairs at 5.45 Å, none at 7.09 Å and half at 12.76 Å)", "energy_meV_per_magnetic_atom": -13.7}, {"order": "spins opposed in all of the Cu–Cu pairs at 5.45 Å, all at 7.09 Å and half at 12.76 Å", "energy_meV_per_magnetic_atom": -13.6}, {"order": "spins opposed in none of the Cu–Cu pairs at 5.45 Å, none at 7.09 Å and all at 12.76 Å", "energy_meV_per_magnetic_atom": 0.0}, {"order": "parallel spins", "energy_meV_per_magnetic_atom": 0}]}, "ground_state": {"method": "r²SCAN", "program": "dft", "energy_above_hull_meV_per_atom": 0}, "notes_on_the_results": {"notes": ["By their coarse meshes of k-points, the list's energies can be several meV off.", "Spins are opposed in all of the Cu–Cu pairs at 5.45 Å and in none at 7.09 Å. The spins form alternating (110) layers, 5.3 Å apart.", "This is the lowest state found from nine collinear starts. The list's distances and energies, per Cu, are from rougher runs with fewer k-points, on the structure relaxed from parallel spins. With the two compared states relaxed and with the full k-points, this state lies 13.9 meV per Cu below parallel spins. The list leaves out further states, from 0.0 up.", "Without a U, the gap in r²SCAN of a compound with moments on an open d shell can be several times too narrow."]}}